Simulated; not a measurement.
{"formula": "PtTe", "space_group": "P4_2/mmc", "property": "plasma frequency and Fermi velocity", "method": {"name": "r²SCAN+rVV10", "program": "The DFT code and BoltzTraP2 26.3.1", "known_error": "In our tests on 28 metals, its plasma frequencies missed the measured ones by 13% in the median and were mostly too high, most of all in the magnets Fe and FeSn, at 1.7 and 2.6 times the measured."}, "notes": ["BoltzTraP2 interpolated the bands from 450 irreducible k-points. The sums over the Fermi surface are at 300 K, without spin–orbit coupling. The plasma frequency is Drude's, unscreened. All electrons are taken to have one mean free path λ, which isn't calculated. Correlations that make electrons heavier are left out."], "caution": "Some of these results are doubtful; see the notes after them.", "values": {"plasma_frequency_eV": 0.97, "rms_fermi_velocity_1e5_m_per_s": 3.07, "resistivity_times_mean_free_path_1e-16_ohm_m2": 172, "lowest_plasma_frequency_eV": 0.8, "highest_plasma_frequency_eV": 1.23, "resistivity_times_mean_free_path_along_best_axis_1e-16_ohm_m2": 107, "resistivity_times_mean_free_path_along_worst_axis_1e-16_ohm_m2": 245}, "structure": {"cell": {"a": 3.912, "c": 6.837}, "sites": [["Pt", "2c", 0, 0.5, 0], ["Te", "2e", 0, 0, 0.25]], "relaxed_in": "r²SCAN+rVV10", "starting_structure": "a guess, made by putting other elements into another crystal's structure, and relaxing or resizing it with learned potentials"}, "ground_state": {"method": "r²SCAN+rVV10", "program": "dft", "energy_above_hull_meV_per_atom": 116, "magnetic_order": "none"}, "notes_on_the_results": {"notes": ["The plasma frequency is 0.80 eV in the ab plane and 1.23 along c, with a root mean square of 0.97. On their own k-mesh, these sums have 0.099 states per eV and atom at the Fermi level.", "The resistivity times λ is 245 × 10⁻¹⁶ Ω m² in the ab plane and 107 along c, with a harmonic mean of 172.", "In this method it has few carriers, whose number rests on a slight overlap of the bands, so these figures are only rough.", "The remaining notes are on the crystal's structure and ground state.", "The crystal lies 116 meV per atom above another structure of this formula, a measured one (COD 8104022) in space group R-3m."]}, "run_times": {"this_property": ["r²SCAN+rVV10 single point with band energies, 4 runs (4 atoms, 392 k-points): from 10 s (bands at 84 k-points) to 15 s (bands at 320 k-points) on 4 vCPUs (Intel Xeon), summing to 50 s.", "r²SCAN+rVV10 single point with band energies (4 atoms, 392 k-points, bands at 450 k-points): 5 s on 16 vCPUs (AMD EPYC).", "BoltzTraP2, band interpolation and Boltzmann transport, 3 runs (4 atoms, 3 bands): from 5 s (84 irreducible k-points) to 6 s (192 irreducible k-points) on 4 vCPUs (AMD EPYC), summing to 16 s.", "Together these used 5.7 vCPU-minutes."]}}